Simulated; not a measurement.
{"formula": "Hf3Ru2Pd", "space_group": "P4/mmm", "property": "relaxed structure and formation energy", "method": {"name": "r²SCAN", "program": "dft", "known_error": "On alloys and other crystals with few anions or none in our tests, it missed measured formation enthalpies by 0.05 eV per atom and volumes by 1.5% on average. Its competing phases and elements may have used any of our builds. Put on one zero, their energies agreed within 0.13 meV per atom in nine of ten, but about one magnetic run in fifty ended in another state."}, "notes": ["A learned potential took the relaxation's first steps, and DFT finished it. No distortion of lower symmetry was looked for, except any that an order of spins or orbitals brings, so the crystal may be unstable against one.", "The values with spin–orbit coupling rest on a further run, with no atom moved. All the others leave it out.", "The hull is built from a list of measured and predicted phases of these elements, in the same method. Most of those were relaxed by a learned potential and then loosely by DFT, which in a few left the potential's cell as it was.", "In our tests the cohesive energies of 22 transition metals missed by 0.4 eV per atom on average, and a compound carries its elements' errors in proportion.", "The states at the Fermi level are averaged over about 0.1 eV.", "A label such as Hf1 counts that element's sites, in the structure's order.", "The formation energy is relative to hcp Hf, hcp Ru and fcc Pd (ferromagnetic in r²SCAN, unlike the real metal; the moments lower that metal by about 10 meV per Pd atom).", "Our list of phases has no other structure of this formula, so none was compared."], "structure": {"cell": {"a": 3.207, "c": 10.089}, "sites": [["Hf", "1a", 0, 0, 0], ["Hf", "2g", 0, 0, 0.3238], ["Ru", "2h", 0.5, 0.5, 0.1635], ["Pd", "1d", 0.5, 0.5, 0.5]], "relaxed_in": "r²SCAN", "before_relaxation": {"source": "a calculated one from the Alexandria database", "space_group": "P4/mmm", "cell": {"a": 3.2, "c": 10.268}, "sites": [["Hf", "1a", 0, 0, 0], ["Hf", "2g", 0, 0, 0.3219], ["Ru", "2h", 0.5, 0.5, 0.1621], ["Pd", "1d", 0.5, 0.5, 0.5]]}}, "values": {"formation_energy_eV_per_atom": -0.758, "energy_above_hull_meV_per_atom": 46, "cohesive_energy_eV_per_atom": 6.72, "band_gap_eV": 0.0, "states_at_fermi_level_per_eV_per_atom": 0.61, "unenhanced_sommerfeld_coefficient_mJ_per_K2_per_mol_of_atoms": 1.44, "density_g_per_cm3": 13.5, "volume_Å3_per_atom": 17.3, "magnetic_order": "none", "formation_energy_with_spin_orbit_eV_per_atom": -0.765, "band_gap_with_spin_orbit_eV": 0.0, "states_at_fermi_level_with_spin_orbit_per_eV_per_atom": 0.6, "dimensions_of_bonding": 3, "is_polar": false, "nearest_neighbours_Å": {"Hf–Ru": 2.79, "Hf–Pd": 2.88}, "neighbours": {"Hf1": "8 Ru at 2.80 Å and 6 Hf (4 at 3.21 and 2 at 3.27 Å)", "Hf2": "4 Ru at 2.79 Å, 4 Pd at 2.88 Å and 6 Hf (4 at 3.21, 1 at 3.27 and 1 at 3.55 Å)", "Ru": "8 Hf (4 at 2.79 and 4 at 2.80 Å) and 5 Ru (4 at 3.21 and 1 at 3.30 Å)", "Pd": "8 Hf at 2.88 Å and 4 Pd at 3.21 Å"}, "shortest_distances_of_other_pairs_Å": {"Ru–Pd": 3.4}, "lowest_mixture_of_other_formulas": [{"formula": "HfRu", "space_group": "Pm-3m", "share_of_atoms": 0.667, "formation_energy_eV_per_atom": -0.864, "structure_is_from": "the Materials Project"}, {"formula": "HfPd", "space_group": "Cmcm", "share_of_atoms": 0.333, "formation_energy_eV_per_atom": -0.684, "structure_is_from": "the Materials Project"}], "energy_above_that_mixture_meV_per_atom": 46}, "notes_on_the_results": {"notes": ["No lower state came from starting with parallel or opposed spins."]}, "run_times": {"relaxation_and_ground_state": ["The learned potential PET-MAD, first guess at the structure, which DFT may not use (6 atoms): 9 s on 4 vCPUs (Intel Xeon).", "r²SCAN single point, 12 runs: from 7 s (6 atoms, 324 k-points, light settings) to 40 s (12 atoms, 200 k-points, spin-polarised, light settings) on 4 vCPUs (AMD EPYC), summing to 3.5 min.", "r²SCAN relaxation (6 atoms, 384 k-points, 6 steps): 21 s on 4 vCPUs (AMD EPYC).", "r²SCAN relaxation (6 atoms, 864 k-points, 4 steps): 8 s on 16 vCPUs (AMD EPYC).", "r²SCAN single point with band energies (6 atoms, 432 k-points, bands at 207 k-points): 20 s on 4 vCPUs (AMD EPYC).", "r²SCAN single point with density of states (6 atoms, 243 k-points, 1,944-point k-mesh for the density of states): 14 s on 4 vCPUs (AMD EPYC).", "r²SCAN+SOC single point with density of states (6 atoms, 243 k-points, 1,944-point k-mesh for the density of states): 17 s on 16 vCPUs (AMD EPYC).", "Together these used 25 vCPU-minutes."]}}